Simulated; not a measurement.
{"formula": "V3Ru", "space_group": "Fm-3m", "property": "Mössbauer parameters", "of": {"nucleus": "99Ru"}, "method": {"name": "r²SCAN", "program": "dft", "known_error": "In our tests its isomer shifts missed 11 measured ones by 0.06 mm/s on average, of a range of 1.9."}, "notes": ["The parameters are for atoms at rest. Velocities are for the γ ray of 89.4 keV.", "The isomer shift is against Ru metal, from the density at the nucleus by a straight line that is fitted to the measured shifts of 11 sites. Four of those are complex ions, which we calculated in salts of our own choice."], "caution": "The crystal's structure or ground state is in some doubt; see the notes after the results.", "structure": {"cell": {"a": 5.945}, "sites": [["V", "4a", 0, 0, 0], ["V", "8c", 0.25, 0.25, 0.25], ["Ru", "4b", 0.5, 0.5, 0.5]], "relaxed_in": "r²SCAN", "starting_structure": "a calculated one from the Materials Project"}, "values": {"sites": {"Ru": {"isomer_shift_mm_per_s": 0.3, "quadrupole_coupling_mm_per_s": 0}}}, "ground_state": {"method": "r²SCAN", "program": "dft", "energy_above_hull_meV_per_atom": 18, "magnetic_order": "none"}, "notes_on_the_results": {"notes": ["By Löwdin's projections, Ru's d orbitals hold 7.31 electrons. These counts move charge from anions to cations, so they compare only between sites with like neighbours, and to about 0.03 electron.", "The remaining notes are on the crystal's structure and ground state.", "The crystal lies 18 meV per atom above another structure of this formula, one built by analogy with a form of Re₃Ru, in space group Immm."]}, "run_times": {"this_property": ["r²SCAN single point with electric field gradients, 2 runs (4 atoms): 12 s (20×20×20 k-mesh) and 30 s (27×27×27 k-mesh) on 4 vCPUs (Intel Xeon).", "r²SCAN single point (4 atoms, 16×16×16 k-mesh): 10 s on 4 vCPUs (Intel Xeon).", "Together these used 3.5 vCPU-minutes."]}}